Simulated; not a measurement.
{"title": "On bare hexagonal La₂O₃(0001), one La atom takes 3 Cl and then 1 PMe₃", "sort": "ligand addition", "process": "A model of a step in thermal atomic layer etching. Materials and reagents are varied systematically, so this pair needn't be a known or workable etch.", "surface": "bare hexagonal La₂O₃(0001). The reacting atom is one of the top La atoms, chosen for its low coordination. It starts with 6 O as neighbours.", "notation": "Each energy is that of its equation's right side less the left, so it's negative where energy is released. What isn't in square brackets is a gas. PMe₃ is trimethylphosphine.", "series": [{"series": "On oxides, a metal atom takes 3 Cl and then 1 PMe₃", "what_changes": "the surface", "here": "bare hexagonal La₂O₃(0001)"}, {"series": "On bare hexagonal La₂O₃(0001), one La atom takes 3 Cl and then 1 of a neutral base", "what_changes": "the ligand", "here": "PMe₃"}, {"series": "On bare hexagonal La₂O₃(0001), one La atom takes 3 Cl and then one PMe₃ after another", "what_changes": "their number", "here": 1}], "method": {"slab": "The slab was cut from the bulk crystal, with 2 layers of five planes, of which the lowest is held. Its back is bare and relaxed. For this record DFT relaxed all but the 45 held atoms of the slab's 90 (La₃₆O₅₄), in a periodic cell of 11.79 by 11.79 Å at 120° (1.20 nm²) that is 30 Å high.", "dft": "Plane-wave PAW DFT in our DFT code, with a cutoff of 570 eV (around which the plane waves fade out), a 2×2 mesh of k-points shifted from Γ by 0.5 and 0.5 of a step, Gaussian smearing of 0.02 eV and a dipole correction. Each gas is one molecule in a box, at the same cutoff. Structures were converged on r²SCAN+rVV10's own forces, to 0.03 eV/Å unless a doubt says otherwise, by our optimiser, in which a learned potential only chooses the next point. Each energy is then a single point with a search for lower electronic states, magnetic ones included. The values in HSE06-D3(BJ), rev-vdW-DF2, RPBE and ωB97M-V are such single points on r²SCAN+rVV10's structures, and not those methods' own minima or saddles. RPBE has no dispersion term, so can put a state that dispersion binds, as it does a large adsorbed molecule, far too high.", "search": "Each changed surface was searched with the potential PET-MAD-S 1.6, learned from r²SCAN without spin, with D3(BJ) added, in 480 to 816 relaxations from random starts, short hot dynamics, ligands placed anew, hops of anions and hops of protons. Only forms in which every ligand is whole and bonded to the reacting atom, and no other metal atom has moved by over 1.6 Å, were counted. Those counts include a deeper search, from new starts and with more moves of anions, for the surface with 3 Cl on its La atom and 3 H on its O atoms, the surface with 3 Cl and 1 PMe₃ on its La atom and 3 H on its O atoms and the surface without its La atom and with 3 H in its place. Some of its starts had the Cl and OH where other ligands' searches had put them. The vacancy was also searched without the limit on moves, which gained 0.1 eV at most. More starts were then made from these states' forms and their relatives' (with other ligands, or more or fewer, on this slab or a like one), and most were first relaxed and ranked with a second learned potential. Such a start led DFT to the given form of [the surface with 3 Cl and 1 PMe₃ on its La atom and 3 H on its O atoms]. This record's counts and times leave out that ranking, and the starts that weren't kept. Molecules' shapes and spins were searched with the learned potential OrbMol-v2. DFT relaxed the lowest one or few of each, and its own lowest is given. A lower form may exist.", "crystal": "The bulk crystal is La₂O₃ in the space group P-3m1, relaxed in r²SCAN+rVV10, with a 6×6×3 mesh of k-points."}, "known_errors": ["This sort of step hasn't been checked against measurements on surfaces.", "A search with twice the effort and another seed led DFT to a form of one of the changed surfaces over 0.1 eV lower in 11 of 46 repeated cases (by up to 1.33 eV). Those repeats were made without any deeper search. On halides, slabs with 1.5 to 2.1 times the atoms changed 12 cases' energies by 0.076 eV on average (2.1% of their mean size), and by at most 0.22. VASP, on the same structures and where it found the same total moments, changed 26 cases' energies by 0.035 eV on average (1.3% of their mean size), and by at most 0.18. A finer k-mesh changed 24 cases' energies by 0.007 eV on average (0.2% of their mean size), and by at most 0.08.", "With two or more ligands on the atom, one search alone can miss a far lower form. ", "Molecules and crystals passed our check of the changes between like cases, against measured or tabulated enthalpies, which include the vibrations that these energies lack. r²SCAN+rVV10's mean errors, with their shares of the enthalpies' mean size, were 0.17 eV (5%) for 19 sublimations of halides, 0.10 eV (9%) for 13 gaseous dimers and adducts, 0.31 eV (33%) for 9 gas reactions that each exchange two to four F for Cl (half of it from InF₃ alone) and 0.33 eV (35%) for 4 reactions that form gaseous acetylacetonates. In the first two groups its values mostly lie above the enthalpies. On r²SCAN+rVV10's structures the four shares were 4, 8, 50 and 52% in HSE06-D3(BJ); 11, 10, 39 and 46% in rev-vdW-DF2; 43, 42, 41 and 53% in RPBE; 4, 5, 35 and 24% in ωB97M-V.", "Energies are electronic ones, extrapolated to no smearing, with no zero-point, thermal or entropy terms and no spin–orbit coupling. They hold for this slab and coverage, and the slab's size wasn't varied for this case.", "These are differences between minima. No barrier was calculated, nor any decomposition of the ligands, and each gas is the one written molecule, though some would condense or form larger ones."], "values": [{"quantity": "energy to take up the last ligand", "definition": "[the surface with 3 Cl on its La atom and 3 H on its O atoms] + PMe₃ → [the surface with 3 Cl and 1 PMe₃ on its La atom and 3 H on its O atoms]", "eV": {"r²SCAN+rVV10": -0.59, "HSE06-D3(BJ)": -0.64, "rev-vdW-DF2": -0.5, "RPBE": 0.17, "ωB97M-V": -0.51}, "agreement": "The 4 methods with dispersion agree on the sign, and span 0.14 eV, or 24% of r²SCAN+rVV10's value. RPBE, without dispersion, has the opposite sign to r²SCAN+rVV10."}, {"quantity": "energy for the atom to leave with its ligands", "definition": "[the surface with 3 Cl and 1 PMe₃ on its La atom and 3 H on its O atoms] → [the surface without its La atom and with 3 H in its place] + LaCl₃(PMe₃)", "eV": {"r²SCAN+rVV10": 4.78, "HSE06-D3(BJ)": 5.26, "rev-vdW-DF2": 4.12, "RPBE": 1.55, "ωB97M-V": 4.93}, "agreement": "The 4 methods with dispersion agree on the sign, and span 1.14 eV, or 24% of r²SCAN+rVV10's value. RPBE, without dispersion, has the same sign as r²SCAN+rVV10."}, {"quantity": "energy of the whole removal from this site", "definition": "[the starting surface] + 3 HCl + PMe₃ → [the surface without its La atom and with 3 H in its place] + LaCl₃(PMe₃)", "eV": {"r²SCAN+rVV10": -2.29, "HSE06-D3(BJ)": -2.31, "rev-vdW-DF2": -2.06, "RPBE": -2.53, "ωB97M-V": -2.15}, "agreement": "The 4 methods with dispersion agree on the sign, and span 0.25 eV, or 11% of r²SCAN+rVV10's value. RPBE, without dispersion, has the same sign as r²SCAN+rVV10."}, {"quantity": "energy of the whole removal from the bulk crystal", "definition": "[one La atom's share of the bulk crystal] + 3 HCl + PMe₃ → LaCl₃(PMe₃) + 1.5 H₂O", "eV": {"r²SCAN+rVV10": -0.76, "HSE06-D3(BJ)": -0.74, "rev-vdW-DF2": -0.67, "RPBE": -1.42, "ωB97M-V": -0.58}, "agreement": "The 4 methods with dispersion agree on the sign, and span 0.18 eV, or 24% of r²SCAN+rVV10's value. RPBE, without dispersion, has the same sign as r²SCAN+rVV10."}], "notes": ["In the search for the surface with 3 Cl on its La atom and 3 H on its O atoms, the learned potential met a form 0.15 eV below its own lowest, in which a ligand was no longer bonded to the reacting atom, and which DFT didn't calculate. That form was passed over, so the state may be metastable.", "With 3 Cl, 1 of the surface's own O has changed site. That state's energy includes this, on which the methods can differ much.", "In the search for the surface with 3 Cl and 1 PMe₃ on its La atom and 3 H on its O atoms, DFT met a form 0.29 eV lower in which a ligand was no longer bonded to the reacting atom. That form was passed over, so the state may be metastable."], "states": {"about": "All of these are r²SCAN+rVV10's, unless a key names another method. An atom's number is its place in the cell, and a bonded neighbour is any atom within about 1.3 times the sum of the covalent radii. A slab's gap and edges are those of the whole thin slab at its k-points, surface states and underside included, so they aren't the material's own. Those points omit Γ, so they can overstate even the slab's gap, and serve only to compare states. Where a molecule has no bound empty level, its LUMO is a state of its box. The dipole is the whole cell's, and is positive where its positive end is on top. Numbers differ from state to state. Positions are those of the reacting atom, its ligands and their bonded neighbours, or of the atoms around a vacancy, with the vacuum along +z.", "each": [{"state": "the starting surface", "formula": "La₃₆O₅₄", "bonded_neighbours_Å": {"La78": "O87 2.35, O90 2.35, O86 2.35, O69 2.72, O70 2.72, O72 2.72"}, "bonds_that_tie_it_to_the_surface_Å": {"La78": [2.35, 2.35, 2.35, 2.72, 2.72, 2.72]}, "bader_charges_e": {"La78": 2.09}, "gap_eV": {"r²SCAN+rVV10": 4.45, "HSE06-D3(BJ)": 5.39}, "band_edges_from_the_vacuum_eV": {"r²SCAN+rVV10": {"highest_filled": -5.74, "lowest_empty": -1.29}, "HSE06-D3(BJ)": {"highest_filled": -6.37, "lowest_empty": -0.98}}, "dipole_e_Å": 0.01, "positions_Å": "O69 0.00 6.80 14.16; O70 1.96 10.20 14.16; O72 3.92 6.80 14.16; La78 1.96 7.94 15.67; O86 1.96 5.67 16.27; O87 0.00 9.07 16.27; O90 3.92 9.07 16.27"}, {"state": "the surface with 3 Cl on its La atom and 3 H on its O atoms", "formula": "La₃₆H₃O₅₄Cl₃", "other_starts_relaxed_by_dft_lie_higher_by_eV": [0.1, 0.12, 0.2, 0.24, 0.24, 0.32], "bonded_neighbours_Å": {"La78": "O86 2.33, O72 2.35, O69 2.46, O87 2.63, O70 2.98, Cl96 3.00, Cl92 3.13, Cl94 3.20", "H91": "O87 0.96", "H93": "O90 0.96", "H95": "O88 0.97"}, "bonds_that_tie_it_to_the_surface_Å": {"La78": [2.33, 2.35, 2.46, 2.63, 2.98]}, "ligands'_bonds_to_metal_atoms_Å": ["Cl: Cl92–La74 2.87, Cl92–La75 3.14, Cl92–La78 3.13", "Cl: Cl94–La77 2.92, Cl94–La78 3.20, Cl94–La81 3.02", "Cl: Cl96–La78 3.00, Cl96–La79 2.93"], "rise_from_its_starting_place_Å": 0.26, "bader_charges_e": {"La78": 2.12, "Cl92": -0.77, "Cl94": -0.77, "Cl96": -0.78, "sum over the ligands": -2.33}, "gap_eV": {"r²SCAN+rVV10": 4.1, "HSE06-D3(BJ)": 5.15}, "dipole_e_Å": -0.53}, {"state": "the surface with 3 Cl and 1 PMe₃ on its La atom and 3 H on its O atoms", "formula": "La₃₆PC₃H₁₂O₅₄Cl₃", "other_starts_relaxed_by_dft_lie_higher_by_eV": [0.13, 0.29, 0.32, 0.33, 0.33, 0.47], "bonded_neighbours_Å": {"La78": "O87 2.32, O90 2.36, O86 2.37, Cl94 2.97, Cl95 2.99, Cl96 3.36, P97 3.25", "H91": "O72 1.00, La81 2.65, La63 2.66", "H92": "O70 1.00, La63 2.66", "H93": "O89 0.97"}, "bonds_that_tie_it_to_the_surface_Å": {"La78": [2.32, 2.36, 2.37]}, "ligands'_bonds_to_metal_atoms_Å": ["Cl: Cl94–La77 2.93, Cl94–La78 2.97", "Cl: Cl95–La74 2.96, Cl95–La75 3.09, Cl95–La78 2.99", "Cl: Cl96–La78 3.36, Cl96–La79 2.98, Cl96–La81 3.01", "PMe₃: P97–La78 3.25"], "rise_from_its_starting_place_Å": 1.16, "bader_charges_e": {"La78": 2.1, "Cl94": -0.77, "Cl95": -0.77, "Cl96": -0.79, "P97": 1.61, "sum over the ligands": -2.27}, "gap_eV": {"r²SCAN+rVV10": 4.25, "HSE06-D3(BJ)": 5.2}, "band_edges_from_the_vacuum_eV": {"r²SCAN+rVV10": {"highest_filled": -5.94, "lowest_empty": -1.69}, "HSE06-D3(BJ)": {"highest_filled": -6.5, "lowest_empty": -1.29}}, "dipole_e_Å": -0.2, "positions_Å": "La63 3.96 9.07 12.69; O70 1.79 10.43 14.06; O72 4.28 6.58 14.20; La74 -0.01 4.47 15.66; La75 -1.78 7.90 15.74; La77 3.88 4.42 15.75; La78 2.00 7.77 16.83; La79 4.01 11.33 15.77; La81 6.08 8.02 15.70; O86 1.96 5.75 15.59; O87 0.17 9.10 16.31; O89 6.09 5.64 16.63; O90 3.42 8.79 15.25; H91 3.75 7.29 14.66; H92 2.22 9.70 14.60; H93 5.73 5.69 17.53; Cl94 3.57 5.76 18.35; Cl95 -0.35 6.31 17.96; Cl96 4.69 9.43 17.96; P97 1.32 9.30 19.61; C98 0.48 10.90 19.29; C99 0.11 8.49 20.72; C100 2.61 9.81 20.80; H101 -0.46 10.71 18.77; H102 0.24 11.43 20.22; H103 1.12 11.54 18.67; H104 -0.14 9.12 21.57; H105 -0.80 8.26 20.16; H106 0.52 7.54 21.07; H107 3.16 8.92 21.13; H108 2.18 10.31 21.67; H109 3.32 10.47 20.31"}, {"state": "PMe₃", "formula": "PC₃H₉", "bader_charges_e": {"P1": 1.6}}, {"state": "the surface without its La atom and with 3 H in its place", "formula": "La₃₅H₃O₅₄", "other_starts_relaxed_by_dft_lie_higher_by_eV": [0.25, 0.39, 0.44], "bonded_neighbours_Å": {"H90": "O85 0.96", "H91": "O86 0.96", "H92": "O89 0.96", "O85": "H90 0.96, La77 2.44, La74 2.44", "O86": "H91 0.96, La76 2.44, La75 2.45", "O89": "H92 0.96, La78 2.44, La80 2.45", "O70": "La61 2.47, La78 2.58, La76 2.59, La63 2.83, La60 2.84", "O72": "La62 2.45, La80 2.49, La77 2.66, La63 2.74, La59 2.90", "O69": "La56 2.45, La75 2.50, La74 2.65, La60 2.75, La59 2.90"}, "gap_eV": {"r²SCAN+rVV10": 4.36, "HSE06-D3(BJ)": 5.16}, "dipole_e_Å": 0.13, "positions_Å": "O69 -0.36 6.74 14.15; O70 1.97 10.51 14.17; O72 4.28 6.75 14.15; O85 1.96 5.69 15.98; O86 -0.29 9.24 16.77; O89 4.24 9.26 16.80; H90 1.97 6.66 15.94; H91 0.30 8.89 17.44; H92 3.72 8.95 17.55"}, {"state": "LaCl₃(PMe₃)", "formula": "LaPC₃H₉Cl₃", "bonded_neighbours_Å": {"La1": "Cl2 2.62, Cl4 2.62, Cl3 2.62, P5 2.98"}, "bader_charges_e": {"La1": 2.0, "Cl2": -0.72, "Cl3": -0.72, "Cl4": -0.72, "P5": 1.66}, "homo_lumo_gap_eV": {"r²SCAN+rVV10": 4.65, "HSE06-D3(BJ)": 5.72}, "positions_Å": "La1 8.35 7.88 9.88; Cl2 6.20 8.52 8.52; Cl3 9.02 9.38 11.91; Cl4 10.22 6.51 8.66; P5 9.53 10.14 8.33; C6 11.29 10.46 8.70; C7 9.49 9.94 6.53; C8 8.72 11.75 8.62; H9 11.66 11.30 8.11; H10 11.87 9.57 8.47; H11 11.40 10.68 9.76; H12 9.93 10.80 6.02; H13 8.45 9.83 6.20; H14 10.03 9.03 6.25; H15 7.67 11.67 8.34; H16 8.78 11.99 9.68; H17 9.20 12.54 8.03"}, {"state": "HCl", "formula": "HCl", "bonded_neighbours_Å": {"H1": "Cl2 1.28"}, "bader_charges_e": {"H1": 0.29, "Cl2": -0.29}}, {"state": "H₂O", "formula": "H₂O", "bonded_neighbours_Å": {"H1": "O2 0.96"}, "bader_charges_e": {"H1": 0.57, "O2": -1.14}}]}, "run_times": ["r²SCAN+rVV10 relaxation in our DFT code, with the learned potential PET-MAD choosing the steps, 27 runs (90 to 109 atoms): 78 to 505 s each on 16 vCPUs (AMD EPYC, AMD EPYC 9755, Intel Xeon, Intel Xeon 6975P-C).", "r²SCAN+rVV10 single point in our DFT code, with a search for lower electronic states, 27 runs (90 to 109 atoms): 146 to 683 s each on 16 vCPUs (AMD EPYC, AMD EPYC 9755, Intel Xeon).", "search for low forms with the learned potential PET-MAD and D3(BJ), 20 runs (90 to 109 atoms): 793 to 4,721 s each on 16 vCPUs (AMD EPYC, Intel Xeon).", "search for low forms with the learned potential PET-MAD and D3(BJ) (90 atoms): 1,950 s on 32 vCPUs (AMD EPYC).", "rev-vdW-DF2 single point in our DFT code, with a search for lower electronic states, 5 runs (90 to 109 atoms): 117 to 307 s each on 16 vCPUs (AMD EPYC, Intel Xeon 6975P-C).", "RPBE single point in our DFT code, with a search for lower electronic states, 5 runs (90 to 109 atoms): 108 to 456 s each on 16 vCPUs (AMD EPYC, AMD EPYC 9755).", "HSE06-D3(BJ) single point in our DFT code, with a search for lower electronic states, 3 runs (90 to 92 atoms): 26 to 36 s each on one H200.", "ωB97M-V single point in our DFT code, with a search for lower electronic states, 2 runs (90 to 92 atoms): 84 to 90 s each on one H200.", "a run of our DFT code that needed more memory, 3 runs (92 to 96 atoms): 259 to 2,045 s each on 16 vCPUs (AMD EPYC, Intel Xeon).", "HSE06-D3(BJ) single point in our DFT code, with a search for lower electronic states (96 atoms): 1,262 s on 32 vCPUs (AMD EPYC 9755).", "ωB97M-V single point in our DFT code, with a search for lower electronic states (96 atoms): 1,636 s on 32 vCPUs (AMD EPYC).", "HSE06-D3(BJ) single point in our DFT code, with a search for lower electronic states (109 atoms): 41 s on one H100.", "ωB97M-V single point in our DFT code, with a search for lower electronic states, 2 runs (92 to 109 atoms): 91 to 96 s each on one H100.", "search for a molecule's low forms with the learned potential OrbMol-v2, 4 runs (2 to 17 atoms): 8 to 53 s each on 8 vCPUs (AMD EPYC).", "r²SCAN+rVV10 relaxation of a molecule in our DFT code, with the learned potential OrbMol-v2 choosing the steps, 4 runs (2 to 17 atoms): 13 to 61 s each on 16 vCPUs (AMD EPYC, Intel Xeon).", "r²SCAN+rVV10 single point of a molecule in our DFT code, with a search for lower electronic states, 3 runs (2 to 13 atoms): 32 to 38 s each on 8 vCPUs (AMD EPYC).", "rev-vdW-DF2 single point of a molecule in our DFT code, with a search for lower electronic states, 3 runs (2 to 13 atoms): 18 to 22 s each on 8 vCPUs (AMD EPYC).", "RPBE single point of a molecule in our DFT code, with a search for lower electronic states, 3 runs (2 to 13 atoms): 9 to 13 s each on 8 vCPUs (AMD EPYC).", "HSE06-D3(BJ) single point of a molecule in our DFT code, with a search for lower electronic states, 3 runs (2 to 13 atoms): 17 to 32 s each on 8 vCPUs (AMD EPYC).", "ωB97M-V single point of a molecule in our DFT code, with a search for lower electronic states, 3 runs (2 to 13 atoms): 60 to 83 s each on 8 vCPUs (AMD EPYC).", "r²SCAN+rVV10 single point of a molecule in our DFT code, with a search for lower electronic states (17 atoms): 116 s on 16 vCPUs (Intel Xeon).", "rev-vdW-DF2 single point of a molecule in our DFT code, with a search for lower electronic states (17 atoms): 36 s on 16 vCPUs (AMD EPYC).", "RPBE single point of a molecule in our DFT code, with a search for lower electronic states (17 atoms): 36 s on 16 vCPUs (Intel Xeon).", "HSE06-D3(BJ) single point of a molecule in our DFT code, with a search for lower electronic states (17 atoms): 71 s on 16 vCPUs (AMD EPYC).", "ωB97M-V single point of a molecule in our DFT code, with a search for lower electronic states (17 atoms): 212 s on 16 vCPUs (AMD EPYC).", "r²SCAN+rVV10 single point of the bulk crystal in our DFT code, with a search for lower electronic states (5 atoms): 5 s on 16 vCPUs (AMD EPYC).", "rev-vdW-DF2 single point of the bulk crystal in our DFT code, with a search for lower electronic states (5 atoms): 4 s on 16 vCPUs (AMD EPYC).", "RPBE single point of the bulk crystal in our DFT code, with a search for lower electronic states (5 atoms): 5 s on 16 vCPUs (AMD EPYC).", "HSE06-D3(BJ) single point of the bulk crystal in our DFT code, with a search for lower electronic states (5 atoms): 13 s on one H200.", "ωB97M-V single point of the bulk crystal in our DFT code, with a search for lower electronic states (5 atoms): 15 s on one H200."]}